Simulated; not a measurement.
{"formula": "In2O3", "space_group": "Ia-3", "property": "core-level shift in X-ray photoemission", "of": {"line": "In 3d", "reference": "indium, in space group 139"}, "method": {"name": "r²SCAN without spin–orbit coupling, with a core electron taken out of one atom in a supercell of 40 atoms, and the valence electrons relaxed (ΔSCF). Our own script subtracts the reference crystal's result", "program": "VASP 6.6.1, with our DFT code and pydefect 0.10.1 for a charged supercell's images", "known_error": "In our tests on 16 lines of oxides with a gap, 11 shifts were 0.4 to 1.5 eV above the measured ones, by 1.1 on average, and the others, which were Ti's and those of the narrow-gap Bi₂O₂Se, were up to 0.8 below them."}, "notes": ["The hole leaves the supercell charged. The screening part includes a correction of +0.60 eV for its periodic images, with the electrons' permittivity of 4.3 that our DFT code gives in r²SCAN.", "Counted from the valence band's top, as the known error's measurements of such crystals are too, a shift tells as much of that top as of the atom's charge. Counted from the Fermi level, as most spectra are, the line would lie higher by up to that top's real distance from the conduction band. The top is r²SCAN's, whose error differs between kinds of state, so a small shift between two crystals with unlike tops may be the functional's.", "The sites of In are numbered as the structure lists them, and a value without a site is the mean over its atoms.", "A positive shift is a higher binding energy than the reference's. The initial-state part is from the level's depth in the ground state, and the screening part is positive where the hole is screened less well than in the reference. Satellites, vibrations and surfaces are left out.", "The level's depth is from the crystal's own cell, and the screening part from two runs of the supercell with the same settings, with the hole and without. There the hole's atom is a species of its own, and the others may have softer PAW files.", "The reference was calculated at its measured structure.", "The remaining notes are on the crystal's structure and ground state.", "The gap of an oxide of Zn, Cd, In or tetravalent Sn in r²SCAN is often half the real one."], "structure": {"cell": {"a": 10.158}, "sites": [["In", "8a", 0, 0, 0], ["In", "24d", 0.2839, 0, 0.25], ["O", "48e", 0.0954, 0.1402, 0.6321]], "relaxed_in": "r²SCAN", "starting_structure": "a measured one from the Crystallography Open Database"}, "values": {"binding_energy_from_the_valence_band_top_eV": 442.39, "binding_energy_shift_eV": -1.51, "initial_state_part_eV": -3.19, "screening_part_eV": 1.68, "binding_energy_from_the_valence_band_top_by_site_eV": {"In1": 442.36, "In2": 442.4}, "binding_energy_shift_by_site_eV": {"In1": -1.54, "In2": -1.5}, "initial_state_part_by_site_eV": {"In1": -3.23, "In2": -3.18}, "screening_part_by_site_eV": {"In1": 1.69, "In2": 1.68}, "counted_from": "the valence band's top", "reference_counted_from": "the Fermi level"}, "ground_state": {"method": "r²SCAN", "program": "our DFT code", "energy_above_hull_meV_per_atom": 0, "magnetic_order": "none"}, "run_times": {"this_property": ["Our DFT code, r²SCAN DFPT permittivity and Born charges with their ground state (40 atoms, 32 k-points, 32-point k-mesh for the density and further k-points of its own for the field's response): 72 s on 16 vCPUs (AMD EPYC).", "pydefect, image-charge correction: 2 s on 4 vCPUs (AMD EPYC).", "Its runs, timed or not, include those on its reference."]}}